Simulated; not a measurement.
{"material": "amorphous SiO₂/largely crystalline HfO₂ with an oxide layer of Rb, at 10.9×10¹⁴ cations/cm²", "family": "thinner and thicker dipole layers between amorphous silica and largely crystalline hafnia", "design": {"dopant": "Rb", "codopant": null, "share": 50, "cations": 12}, "added_cations_1e14_per_cm2": {"Rb": 10.88}, "method": "Learned potentials made this structure. NEP89 quenched the two films, and PET-MAD relaxed them, and then, with every mass set to 25 u, melted the middle of the stack at 5000 K, held it at 3200 K for 4.5 ps, cooled it to 1400 K in 9 ps and then to 100 K, and relaxed it. r²SCAN at 500 eV (PAW, Γ point, dipole correction) then relaxed it for up to 12 steps, towards 0.12 eV/Å. Atoms tagged 0 stayed where the potentials put them, and those tagged 2 moved as one body. The undoped stacks' and crystalline oxides' values were calculated beforehand in the DFT code, with the same PAW files. A threshold shift is the vacuum step of a blank, which is the same stack with a layer of HfO₂, less this stack's. The blank's layer has as many cations as this one. What HSE06 adds to the blank is taken from a blank with eight. No cell was tested for whether bonds still join the silica to the hafnia.", "check_against_measurements": "At this dose the method failed its check. With La, Al and Y, mean shifts from the blank were 0.37 V off, where predicting no shift gives 0.29, though the three came out in the measured order. From the stack with no layer, which wasn't the check's zero, they were 0.20 V off. The measured values were interpolated or scaled from other doses, and the other elements and quantities are unchecked at this one. No measured shift was compared for Rb.", "limits": "There is no silicon channel, gate metal or fixed charge, and the layer was put at the interface by hand. The potentials have no explicit long-range electrostatics. PET-MAD's energies favour large dipoles more than r²SCAN's do, so it probably exaggerates differences between layers. The slab's free faces can set its gap. The melt's height is fixed by an assumed volume for each oxide, which the added thickness mostly repeats.", "note": "This is one small glass. Its step scatters from glass to glass by 0.6 to 1.2 V, depending on the layer, so only the mean of many is a prediction. A state's shares are as the DFT code divides it among the atoms, and another division would give other shares.", "zero_of_the_shifts": "The blank only adds HfO₂ to HfO₂, which should shift nothing, yet its vacuum step lies 0.41 ± 0.05 V from that of the stack with no layer, for an unknown cause. So the zero of these shifts is unsure by about that much, and those from the blank were mostly more negative than the measured ones.", "threshold_shift_of_all_cells_V": {"mean": -2.973, "standard_error": 0.124, "cells": 98, "mean_from_the_stack_with_no_layer": -2.576}, "r2SCAN": {"vacuum_step_hafnia_less_silica_eV": 1.814, "slab_gap_eV": 2.088, "highest_filled_state_shares": {"O": 0.94, "Si": 0.0, "Hf": 0.04, "Rb": 0.02}, "lowest_empty_state_shares": {"O": 0.63, "Si": 0.27, "Hf": 0.0, "Rb": 0.1}, "threshold_shift_V": -2.926, "largest_force_left_eV_per_angstrom": 0.581, "dopants": {"Rb": {"effective_coordination_number": 4.5, "oxygen_bond_angstrom": 2.852, "share_of_its_oxygens_on_Si": 0.53, "share_of_its_oxygens_on_Hf": 0.56}}, "Si_O_Si_bridges": 43, "oxygens_on_one_Si": 9, "O_O_bonds": 0}, "structure_from_the_learned_potentials": {"cell_angstrom": [10.5, 10.5, 31.0], "elements": "O O O Si O Si Si Si O O O O O O Si O Si Si O O O O O O Si O Si O O Si Si Si O Si O O O Si Si O O O O O O O O Si O O O Si O Si O O O O O O Si O Si O Si O Si O Si O Si O O O O O O O Hf O O O O O O Hf Hf Hf O Hf O Hf O O Hf O O O O O O O O O O Hf O O Hf O O O O Hf O Hf Hf O O O O Hf O Hf O O Hf O O O Hf Hf O O Hf Hf Hf Hf O Hf Hf O O Hf Rb Rb Rb Rb Rb Rb Rb O Rb Rb Rb O O O O O Rb Rb", "tags": "101000111111111001111000110001010101111100111011101011100000001001110000112112112122122211111222121211211222112211112222212112211111212222212221111111111111111111", "positions_angstrom": [[6.533, 7.912, 11.288], [4.009, 0.845, 5.828], [9.655, 5.162, 11.002], [4.506, 9.771, 5.943], [3.148, 3.468, 6.295], [2.521, 4.906, 6.892], [3.96, 4.7, 9.695], [9.624, 3.972, 9.911], [5.256, 10.174, 12.579], [8.674, 6.947, 12.35], [9.171, 1.203, 13.494], [0.433, 10.183, 12.158], [2.895, 3.826, 10.525], [8.368, 9.45, 12.513], [9.357, 0.266, 12.267], [4.399, 2.02, 8.188], [7.486, 9.611, 6.134], [5.242, 2.197, 9.519], [1.502, 2.978, 12.504], [4.222, 1.361, 14.382], [8.911, 0.615, 10.722], [7.993, 0.663, 5.993], [10.472, 0.589, 6.377], [8.596, 8.468, 5.72], [8.226, 1.666, 9.721], [7.182, 5.667, 10.477], [9.773, 7.464, 6.276], [3.448, 8.718, 5.232], [9.188, 4.302, 8.405], [4.26, 10.401, 13.866], [3.411, 1.947, 6.89], [4.597, 10.374, 11.089], [0.634, 7.739, 5.386], [8.206, 5.446, 11.779], [2.069, 1.305, 7.549], [1.787, 1.136, 10.495], [3.117, 9.694, 11.341], [8.147, 8.218, 11.512], [1.673, 2.737, 10.966], [6.668, 1.484, 9.409], [2.666, 6.396, 6.184], [0.243, 10.16, 8.773], [8.951, 8.399, 10.089], [5.318, 3.802, 9.673], [0.535, 3.24, 9.907], [9.349, 5.873, 6.203], [5.464, 9.75, 9.893], [1.554, 10.092, 10.969], [1.094, 8.583, 10.276], [8.902, 1.745, 8.271], [7.625, 4.64, 12.969], [9.834, 4.478, 6.917], [4.497, 5.994, 10.616], [1.563, 0.83, 18.814], [8.409, 3.07, 10.478], [1.863, 9.152, 7.072], [10.144, 7.732, 7.853], [6.03, 9.548, 5.361], [9.42, 3.087, 6.111], [0.948, 4.583, 7.066], [9.185, 1.55, 6.671], [3.348, 5.159, 8.249], [5.969, 6.708, 10.3], [7.209, 9.273, 7.697], [2.166, 7.961, 5.957], [1.026, 9.995, 19.644], [10.308, 8.642, 9.213], [3.596, 9.16, 14.491], [1.078, 0.036, 7.433], [4.611, 9.432, 7.54], [5.838, 8.989, 8.495], [5.655, 7.423, 8.884], [2.762, 8.075, 20.8], [4.072, 5.572, 15.703], [1.699, 4.253, 25.716], [4.49, 7.201, 18.423], [3.657, 5.726, 20.994], [4.138, 0.744, 25.766], [5.44, 5.992, 16.971], [8.572, 4.13, 21.854], [1.734, 2.506, 23.759], [1.109, 5.519, 19.646], [1.698, 0.753, 25.712], [6.951, 7.748, 25.717], [9.105, 5.998, 20.336], [5.576, 4.247, 24.243], [0.328, 4.25, 24.24], [8.244, 5.996, 25.34], [0.861, 4.19, 21.919], [7.404, 2.447, 21.58], [8.149, 8.026, 21.429], [4.957, 4.288, 20.408], [5.505, 9.572, 20.115], [4.141, 4.246, 25.767], [5.576, 0.745, 24.244], [9.389, 0.749, 25.768], [0.581, 7.734, 22.101], [1.736, 9.498, 23.758], [6.455, 7.578, 16.299], [9.392, 4.248, 25.766], [7.304, 1.745, 17.055], [2.94, 0.485, 21.628], [9.707, 2.501, 23.95], [5.333, 4.303, 18.422], [8.392, 2.784, 19.78], [8.242, 9.496, 25.342], [9.712, 9.501, 23.953], [4.459, 2.496, 23.953], [1.708, 6.124, 21.398], [0.481, 0.765, 22.156], [6.986, 5.998, 23.757], [9.71, 5.998, 23.947], [9.2, 4.359, 18.062], [4.511, 0.951, 20.472], [5.648, 7.822, 22.175], [7.287, 3.385, 18.029], [8.241, 2.498, 25.343], [4.461, 9.495, 23.95], [6.987, 9.492, 23.759], [6.95, 4.25, 25.713], [1.7, 7.747, 25.71], [1.475, 9.518, 21.567], [1.737, 5.995, 23.754], [9.841, 4.265, 19.993], [6.234, 6.049, 20.242], [4.461, 5.996, 23.95], [0.325, 0.752, 24.243], [5.692, 0.821, 22.168], [8.165, 0.591, 21.442], [5.982, 4.147, 22.104], [6.966, 9.535, 21.7], [1.748, 2.307, 21.641], [9.392, 7.746, 25.763], [5.951, 2.368, 20.029], [0.328, 7.747, 24.238], [5.579, 7.745, 24.243], [2.992, 5.995, 25.339], [2.991, 2.497, 25.342], [4.141, 7.745, 25.767], [7.637, 6.06, 21.672], [2.992, 9.494, 25.341], [6.984, 2.496, 23.76], [6.948, 0.747, 25.713], [4.672, 7.537, 20.374], [1.208, 1.217, 14.684], [8.977, 0.368, 18.881], [1.879, 7.764, 17.945], [5.513, 7.117, 13.838], [3.957, 3.901, 13.448], [8.071, 9.874, 15.416], [8.387, 7.188, 18.25], [1.017, 2.167, 19.717], [1.444, 6.348, 12.028], [4.974, 9.839, 17.208], [6.891, 2.528, 14.41], [3.517, 2.884, 20.83], [6.97, 4.691, 16.503], [4.525, 1.475, 10.805], [3.219, 0.816, 18.855], [0.977, 0.855, 17.342], [9.282, 4.817, 15.276], [2.554, 3.778, 17.764]]}, "structure_after_r2SCAN": {"cell_angstrom": [10.5, 10.5, 31.0], "elements": "O O O Si O Si Si Si O O O O O O Si O Si Si O O O O O O Si O Si O O Si Si Si O Si O O O Si Si O O O O O O O O Si O O O Si O Si O O O O O O Si O Si O Si O Si O Si O Si O O O O O O O Hf O O O O O O Hf Hf Hf O Hf O Hf O O Hf O O O O O O O O O O Hf O O Hf O O O O Hf O Hf Hf O O O O Hf O Hf O O Hf O O O Hf Hf O O Hf Hf Hf Hf O Hf Hf O O Hf Rb Rb Rb Rb Rb Rb Rb O Rb Rb Rb O O O O O Rb Rb", "tags": "101000111111111001111000110001010101111100111011101011100000001001110000112112112122122211111222121211211222112211112222212112211111212222212221111111111111111111", "positions_angstrom": [[6.554, 7.906, 11.285], [4.009, 0.845, 5.828], [9.644, 5.124, 11.0], [4.506, 9.771, 5.943], [3.148, 3.468, 6.295], [2.521, 4.906, 6.892], [3.974, 4.693, 9.691], [9.635, 3.941, 9.909], [5.304, 10.151, 12.561], [8.63, 6.859, 12.381], [9.289, 1.175, 13.45], [0.472, 10.122, 12.092], [2.91, 3.774, 10.456], [8.444, 9.384, 12.538], [9.408, 0.205, 12.249], [4.399, 2.02, 8.188], [7.486, 9.611, 6.134], [5.26, 2.201, 9.511], [1.501, 2.968, 12.439], [3.951, 1.068, 14.329], [8.886, 0.548, 10.71], [7.993, 0.663, 5.993], [10.472, 0.589, 6.377], [8.596, 8.468, 5.72], [8.233, 1.628, 9.724], [7.18, 5.655, 10.456], [9.773, 7.464, 6.276], [3.448, 8.718, 5.232], [9.188, 4.302, 8.405], [4.26, 10.146, 13.842], [3.411, 1.947, 6.89], [4.644, 10.378, 11.097], [0.634, 7.739, 5.386], [8.18, 5.369, 11.776], [2.069, 1.305, 7.549], [1.82, 1.109, 10.441], [3.165, 9.691, 11.316], [8.172, 8.159, 11.547], [1.68, 2.707, 10.915], [6.68, 1.487, 9.367], [2.666, 6.396, 6.184], [0.243, 10.16, 8.773], [9.012, 8.334, 10.13], [5.338, 3.807, 9.635], [0.544, 3.208, 9.846], [9.349, 5.873, 6.203], [5.495, 9.764, 9.878], [1.608, 10.063, 10.935], [1.175, 8.557, 10.211], [8.902, 1.745, 8.271], [7.559, 4.502, 12.902], [9.834, 4.478, 6.917], [4.503, 5.985, 10.599], [1.416, -0.053, 18.678], [8.434, 3.026, 10.475], [1.863, 9.152, 7.072], [10.144, 7.732, 7.853], [6.03, 9.548, 5.361], [9.42, 3.087, 6.111], [0.948, 4.583, 7.066], [9.185, 1.55, 6.671], [3.348, 5.159, 8.249], [5.976, 6.708, 10.307], [7.209, 9.273, 7.697], [2.166, 7.961, 5.957], [0.886, 9.118, 19.524], [10.338, 8.626, 9.23], [3.867, 8.778, 14.396], [1.078, 0.036, 7.433], [4.611, 9.432, 7.54], [5.838, 8.989, 8.495], [5.655, 7.423, 8.884], [2.581, 7.25, 20.741], [3.916, 5.094, 15.585], [1.503, 3.43, 25.637], [4.349, 6.454, 18.342], [3.448, 4.908, 20.88], [3.942, -0.079, 25.687], [5.282, 5.205, 16.931], [8.332, 3.389, 21.781], [1.538, 1.683, 23.68], [0.888, 4.726, 19.581], [1.502, -0.07, 25.633], [6.754, 6.924, 25.638], [8.864, 5.268, 20.271], [5.379, 3.424, 24.164], [0.131, 3.426, 24.161], [8.047, 5.173, 25.261], [0.641, 3.363, 21.811], [7.187, 1.682, 21.526], [7.941, 7.283, 21.321], [4.746, 3.472, 20.328], [5.311, 8.762, 20.046], [3.944, 3.423, 25.688], [5.379, -0.078, 24.165], [9.192, -0.074, 25.689], [0.387, 6.914, 22.014], [1.54, 8.674, 23.679], [6.536, 6.631, 16.36], [9.195, 3.425, 25.687], [7.21, 0.929, 16.994], [2.738, -0.324, 21.512], [9.511, 1.677, 23.871], [5.102, 3.522, 18.328], [8.197, 2.006, 19.724], [8.046, 8.672, 25.263], [9.516, 8.678, 23.874], [4.262, 1.672, 23.874], [1.514, 5.312, 21.343], [0.281, -0.067, 22.046], [6.789, 5.175, 23.678], [9.514, 5.175, 23.868], [8.922, 3.634, 17.99], [4.311, 0.15, 20.38], [5.493, 6.963, 22.082], [7.092, 2.582, 17.949], [8.044, 1.674, 25.264], [4.264, 8.672, 23.871], [6.79, 8.669, 23.68], [6.754, 3.427, 25.634], [1.504, 6.923, 25.631], [1.29, 8.693, 21.494], [1.54, 5.171, 23.675], [9.583, 3.553, 19.938], [6.03, 5.229, 20.146], [4.264, 5.172, 23.871], [0.128, -0.072, 24.164], [5.459, 0.026, 22.075], [7.941, -0.175, 21.435], [5.742, 3.322, 22.028], [6.746, 8.763, 21.644], [1.528, 1.476, 21.538], [9.196, 6.923, 25.684], [5.758, 1.574, 19.923], [0.131, 6.924, 24.159], [5.382, 6.922, 24.164], [2.795, 5.172, 25.26], [2.794, 1.674, 25.262], [3.944, 6.922, 25.688], [7.386, 5.31, 21.614], [2.796, 8.671, 25.262], [6.788, 1.673, 23.681], [6.751, -0.077, 25.634], [4.482, 6.73, 20.302], [1.176, 1.482, 14.817], [8.869, -0.366, 19.025], [1.757, 6.971, 17.887], [5.62, 6.732, 13.915], [4.104, 3.591, 13.375], [8.973, 9.862, 15.685], [8.196, 6.833, 18.499], [0.873, 1.267, 19.58], [1.441, 6.219, 12.263], [5.077, 9.048, 17.141], [6.896, 2.066, 14.328], [3.297, 2.065, 20.697], [6.65, 3.751, 16.332], [4.568, 1.483, 10.805], [3.07, -0.049, 18.699], [0.784, -0.045, 17.206], [8.749, 4.957, 15.551], [2.331, 3.018, 17.846]]}, "run_times": ["melt and quench of 2 cells with the learned potential PET-MAD, 64 runs (162 atoms): 3,650 to 7,437 s each on 4 vCPUs (AMD EPYC).", "r²SCAN relaxation, 106 runs (162 atoms): 187 to 972 s each on 16 vCPUs (AMD EPYC, Intel Xeon).", "HSE06 single point, 4 runs (162 atoms): 448 to 1,031 s each on 16 vCPUs (AMD EPYC, Intel Xeon).", "r²SCAN relaxation (162 atoms): 435 s on 16 vCPUs (AMD EPYC)."]}